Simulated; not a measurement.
{"formula": "K3TlMn2Br9", "space_group": "P-3m1", "property": "relaxed structure and formation energy", "method": {"name": "r²SCAN+U+rVV10 (U = 1.7 eV on Mn)", "program": "our DFT code", "known_error": "On oxides and halides with a U in our tests, it missed measured formation enthalpies by 0.03 eV per atom and volumes by 2% on average. Its competing phases and elements may have used any of our builds. Put on one zero, their energies agreed within 0.13 meV per atom in nine of ten, but about one magnetic run in fifty ended in another state."}, "notes": ["A learned potential took the relaxation's first steps, and DFT finished it. No distortion of lower symmetry was looked for, except any that an order of spins or orbitals brings, so the crystal may be unstable against one.", "The values with spin–orbit coupling rest on a further run, with no atom moved and the spins started along c. All the others leave it out. In our tests on six compounds, our DFT code and VASP differed by 0.01 eV per atom on average in the coupling's effect on the formation energy.", "The hull is built from a list of measured and predicted phases of these elements, in the same method. Most of those were relaxed by a learned potential and then loosely by DFT, which in a few left the potential's cell as it was.", "The energies of the metals with a U, and of O₂, F₂ and Cl₂, each have a shift that is fitted to measured formation enthalpies.", "The states at the Fermi level are averaged over about 0.1 eV.", "A label such as K1 counts that element's sites, in the structure's order.", "The formation energy is relative to bcc K, hcp Tl, Mn's fitted energy and solid Br₂.", "Our list of phases has no other structure of this formula, so none was compared.", "r²SCAN+U+rVV10 can choose the wrong magnetic order, or give one to a crystal that really has none."], "caution": "Some of these results are doubtful; see the notes after them.", "values": {"formation_energy_eV_per_atom": -1.372, "energy_above_hull_meV_per_atom": 87, "band_gap_eV": 0.0, "states_at_fermi_level_per_eV_per_atom": 0.12, "unenhanced_sommerfeld_coefficient_mJ_per_K2_per_mol_of_atoms": 0.27, "density_g_per_cm3": 3.93, "volume_Å3_per_atom": 32.37, "magnetic_order": "antiferromagnetic", "kind_of_order_is_decided_in_this_method": true, "net_moment_μB_per_formula_unit": 0.0, "formation_energy_with_spin_orbit_eV_per_atom": -1.361, "band_gap_with_spin_orbit_eV": 0.0, "states_at_fermi_level_with_spin_orbit_per_eV_per_atom": 0.12, "dimensions_of_bonding": 3, "is_polar": false, "nearest_neighbours_Å": {"Mn–Br": 2.6, "Tl–Br": 2.9, "K–Br": 3.57}, "neighbours": {"K1": "12 Br (6 at 3.77 and 6 at 3.81 Å) [KBr₁₂ cuboctahedron]", "K2": "9 Br (3 at 3.57 and 6 at 3.81 Å) [3 more Br at 4.40 Å]", "Tl": "6 Br at 2.90 Å [TlBr₆ octahedron, angles 85 to 95°]", "Mn": "6 Br (3 at 2.60 and 3 at 2.69 Å) [MnBr₆ octahedron]", "Br1": "2 Mn at 2.69 Å (180° apart) and 4 K (2 at 3.57 and 2 at 3.81 Å)", "Br2": "1 Mn at 2.60 Å, 1 Tl at 2.90 Å (Mn–Br–Tl 176°) and 3 K (1 at 3.77 and 2 at 3.81 Å)"}, "lowest_mixture_of_other_formulas": [{"formula": "KMnBr3", "space_group": "Pnma", "share_of_atoms": 0.593, "formation_energy_eV_per_atom": -1.572, "structure_is_from": "the Materials Project"}, {"formula": "K4MnBr6", "space_group": "R-3c", "share_of_atoms": 0.163, "formation_energy_eV_per_atom": -1.795, "structure_is_from": "the Materials Project"}, {"formula": "KTlBr4", "space_group": "Pnna", "share_of_atoms": 0.133, "formation_energy_eV_per_atom": -1.072, "structure_is_from": "the Materials Project"}, {"formula": "Tl2Br3", "space_group": "C2/c", "share_of_atoms": 0.111, "formation_energy_eV_per_atom": -0.826, "structure_is_from": "the Materials Project"}], "energy_above_that_mixture_meV_per_atom": 87}, "structure": {"cell": {"a": 7.61, "c": 9.682}, "sites": [["K", "1a", 0, 0, 0], ["K", "2d", "1/3", "2/3", 0.2912], ["Tl", "1b", 0, 0, 0.5], ["Mn", "2d", "1/3", "2/3", 0.8405], ["Br", "3e", 0.5, 0, 0], ["Br", "6i", 0.1711, 0.8289, 0.6886]], "relaxed_in": "r²SCAN+U+rVV10 (U = 1.7 eV on Mn)", "before_relaxation": {"source": "a calculated one from the Alexandria database", "space_group": "P-3m1", "cell": {"a": 7.514, "c": 10.814}, "sites": [["K", "1a", 0, 0, 0], ["K", "2d", "1/3", "2/3", 0.2461], ["Tl", "1b", 0, 0, 0.5], ["Mn", "2d", "1/3", "2/3", 0.8443], ["Br", "3e", 0.5, 0, 0], ["Br", "6i", 0.1688, 0.8312, 0.7217]]}}, "notes_on_the_results": {"notes": ["The crystal's relaxation moved far from the starting structure.", "Through its 6 Br, Tl shares corners with 6 Mn. Through its 6 Br, Mn shares corners with 3 Tl and 3 Mn (Mn–Br–Mn 180°). That count leaves out K.", "Occupations of the d shells' natural orbitals, out of 1 for each spin, with U = 1.7 eV on Mn: Mn, majority 1.00 × 3, 0.98 × 2 and minority 0.12 × 2, 0.03 × 3.", "The electrons with a U may settle in several states, and this is the lowest that a search found in this cell.", "Its Fermi level lies about 1.0 eV below a gap of about 2.4 eV, with 2 holes between them for every 30 atoms.", "The crystal comes out as a metal with its U, which suits insulators: a U favours moments, and an order of charges or orbitals that would open a gap can be missed."]}, "run_times": {"relaxation_and_ground_state": ["The learned potential PET-OMat, first guess at the structure, which DFT may not use (15 atoms): 11 s on 4 vCPUs (AMD EPYC).", "Our DFT code, r²SCAN+U+rVV10 single point, 6 runs (15 atoms, spin-polarised): from 21 s (18 k-points) to 37 s (36 k-points, light settings) on 4 vCPUs (Intel Xeon), summing to 2.9 min.", "Our DFT code, r²SCAN+U+rVV10 single point, 12 runs (spin-polarised, light settings): from 11 s (15 atoms, 4×4×4 k-mesh) to 32 s (30 atoms, 32 k-points) on 16 vCPUs (Intel Xeon), summing to 3.8 min.", "Our DFT code, r²SCAN+U+rVV10 search for the lowest filling of the orbitals, 2 runs (spin-polarised, light settings): 33 s (15 atoms, 9 k-points) and 92 s (30 atoms, 4 k-points) on 4 vCPUs (Intel Xeon).", "Our DFT code, r²SCAN+U+rVV10 relaxation, 8 runs (spin-polarised): from 24 s (15 atoms, 100 k-points, 2 steps) to 92 s (30 atoms, 50 k-points, 6 steps) on 16 vCPUs (Intel Xeon), summing to 6.2 min.", "Our DFT code, r²SCAN+U+rVV10 single point with band energies (30 atoms, 144 k-points, bands at 51 k-points, spin-polarised): 68 s on 16 vCPUs (Intel Xeon).", "Our DFT code, r²SCAN+U+rVV10 single point with density of states (30 atoms, 36 k-points, 288-point k-mesh for the density of states, spin-polarised): 49 s on 16 vCPUs (Intel Xeon).", "Our DFT code, r²SCAN+U+rVV10+SOC single point with density of states (30 atoms, 36 k-points, 288-point k-mesh for the density of states): 83 s on 16 vCPUs (AMD EPYC).", "Together these used 3.9 vCPU-hours."]}}